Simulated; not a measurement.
{"property": "formation energy and charge levels of a defect in a 2D semiconductor or insulator", "host": "monolayer MoSe₂ (2H)", "formula": "MoSe2", "defect": "Pd on a site of Mo", "symbol": "Pd_Mo", "series": ["Atoms on a site of Mo, in monolayer MoSe₂, with what is put in changing", "Monolayers with Pd on the site of a cation, with the host changing"], "method": "Plane-wave PAW DFT in our DFT code, on a free-standing monolayer that repeats only in its plane, with no symmetry and no vibrations. r²SCAN+rVV10 made 92 rough relaxations in a cell of 48 sites at one k-point, from different sites, remade bonds, random moves and net spins, and from the lowest neutral shapes among 120 relaxations in the learned potential PET-MAD and in another. r²SCAN+rVV10 relaxed the lowest few at each charge in the main cell of 108 sites at Γ, and HSE06, which has no dispersion here, relaxed the lowest few of those, and each charge's shape at the next. r²SCAN+rVV10 also tried HSE06's lowest. rev-vdW-DF2 relaxed only r²SCAN+rVV10's lowest, or failing that HSE06's. Each of these three functionals has its own lattice, which is held. Forces were brought under 0.025 eV/Å. The charges from −2 to +2 were tried. The screened hybrid is a single point on HSE06's structure. It is r²SCAN with a share of exact exchange that follows the sheet's calculated screening, from 6% at short range to 100% at long range. Spin–orbit coupling is only in the values that name it, which are single points with any moment along the normal. Each listed charge's lowest state in the main cell was tested by our DFT code's search for lower electronic states. A charged cell is corrected to a lone defect by our own form of the dielectric-slab correction (after Komsa and others, Phys. Rev. X 4, 031044), with r²SCAN+rVV10's static polarisabilities and the far atoms' potentials.", "lab_check_and_known_error": "This kind missed its lab check for levels, sites and ionisation energies, and passed it for the type of doping. The levels were measured by tunnelling in Mo and W dichalcogenides on substrates, while these sheets are free, and are themselves uncertain by 0.1 to 0.35 eV. With spin–orbit shifts added, HSE06's one-electron levels missed 21 measured depths by 0.30 eV on average (14% of the gap, against a mark of 10%), mostly by being shallower, and ordered 87% of clearly different pairs rightly. Its charge transition levels missed 12 by 0.29 eV (15%), the screened hybrid's by 0.27 (14%), and both ordered only 55% rightly. HSE06 had the measured type of doping in 24 of 26 cases, and the site, shape or spin in 10 of 14, some of them measured on thicker crystals, and two hosts' ionisation energies missed by 3% on average. Before doubtful measurements were set aside those were 25 of 29, 10 of 15 and, for three hosts, 6%. No formation energy was checked against a measurement. In r²SCAN+rVV10, and mostly in Mo and W dichalcogenides, a cell about twice as large moved formation energies and levels by 0.02 eV on average (under 1% of the mean energy or gap), though a shallow carrier's can move by 0.2. In that functional VASP repeated 49 formation energies to 0.02 eV on average (0.7% of their mean size), and 99 levels to under 0.01 eV (0.3% of the gap). In 59 cases from across this kind, a search with three times the starts found an HSE06 state that was over 0.1 eV lower (4% of a typical gap) at 10 of 195 charges, by up to 0.85 eV, though at none in a Mo or W dichalcogenide.", "definitions": "A defect counts as named while its guests stay near their sites and no other atom leaves its own by most of a bond. Other defects of the same atoms, such as swaps, weren't searched in full. Charge transition levels are thermodynamic, between the lowest shapes and spins found at each charge, and include the weakly screened energy of charging a sheet in vacuum. Of the band gaps, only the screened hybrid's and G₀W₀'s have that energy too, so a level just beyond another method's edge (a negative depth) can be inside a free sheet's gap. The screened hybrid's depths can be a few tenths of an eV too large, as its gap is mostly wider than G₀W₀'s and lacks spin–orbit coupling. A substrate or a dielectric would narrow the gap, and make donors and acceptors shallower. A carrier spreads over the cell if its mean weight on the outer half of the atoms is over 60% of that on all. A charge that is only such a carrier isn't counted, and a method that doesn't hold a charge has no value for its levels. A defect that is positive at mid-gap acts as a donor, and one that is negative as an acceptor, while a neutral one may still be a deep trap. There two charges are given where a level lies within 0.1 eV, and a neutral defect's spread carrier counts as given up. The screening length is 2π times the in-plane polarisability. One-electron levels are Kohn–Sham eigenvalues above that method's valence band, aligned by the far atoms with no charge correction. They're among the ten bands on either side of the last filled one, less those that spread over the cell. Without spin or spin–orbit coupling each holds two electrons. HSE06's solid reservoirs have r²SCAN+rVV10's cells, which are scaled to its own minimum unless they hold layers, chains or molecules. In a limit that is rich in one of the host's elements, the monolayer sets the other's, and no further compound is considered. A method in which the monolayer is unstable against its elements has no such limits. Heights count from the bent sheet, and nearest atoms are in Å from the defect's middle, with z along the normal. Moments are Hirshfeld's. A small v is a vacancy.", "notes": ["HSE06 suits metals poorly, so its formation energies that rest on metallic Pd are less sure, though the levels don't rest on that. In HSE06, r²SCAN+rVV10 and rev-vdW-DF2 that metal has a cohesion of about 3.0, 4.4 and 4.0 eV an atom.", "Pd_Mo(0) has another spin within 0.05 eV in HSE06, so its spin is undecided.", "Pd_Mo(0) has opposed moments in HSE06, which favours them, so it may be a broken-symmetry stand-in for the true spin state. Its largest moment is 0.5 μB there, and 0.4 in r²SCAN+rVV10.", "Pd_Mo(-1) has opposed moments in HSE06, which favours them, so it may be a broken-symmetry stand-in for the true spin state. Its largest moment is 0.6 μB there, and 0.5 in r²SCAN+rVV10.", "Pd_Mo(-2) has opposed moments in HSE06, which favours them, so it may be a broken-symmetry stand-in for the true spin state. Its largest moment is 0.6 μB there, and 0.0 in r²SCAN+rVV10, where a search found a state only 8 meV lower, probably with moments.", "In HSE06 the level to the charge +2 lies well inside the valence band, and isn't listed.", "In the screened hybrid the charge -2 is stable over less than 0.15 eV, which is within the method's error."], "host_values": {"lattice_constants_Å": {"HSE06": [3.281], "r²SCAN+rVV10": [3.304], "rev-vdW-DF2": [3.304]}, "bonds_in_HSE06_Å": {"Mo–Se": [2.51]}, "band_gap_eV": {"HSE06": 1.98, "screened hybrid": 2.44, "r²SCAN+rVV10": 1.57, "rev-vdW-DF2": 1.49, "r²SCAN+rVV10 with spin–orbit coupling": 1.46, "G₀W₀ from r²SCAN, on HSE06's structure": 2.18}, "valence_band_from_the_vacuum_eV": {"HSE06": -5.72, "screened hybrid": -5.99, "r²SCAN+rVV10": -5.58, "rev-vdW-DF2": -5.53, "r²SCAN+rVV10 with spin–orbit coupling": -5.48}, "static_screening_length_in_r²SCAN+rVV10_Å": 49.5, "carriers_trapped_by_the_perfect_sheet": {"about": "In the same cells and methods, the sheet with no defect was searched for a pair of holes or of electrons that traps itself, from joined atoms and broken bonds, and in HSE06 for a single carrier, from a few distortions. A positive depth means that they are lower trapped than in the band, and a negative one that the state is metastable. No barrier to trapping was calculated, and none of this was checked against a measurement.", "states": [{"carriers": "an electron", "structure_in_HSE06": "No bond is made or broken. The largest moment is 0.53 μB, on Mo.", "transition": "(0/-1)", "below_the_conduction_band_eV": {"HSE06": -0.29, "screened hybrid": -0.07}}]}, "formation_energy_eV_per_formula_unit": {"HSE06": -2.31, "r²SCAN+rVV10": -2.05, "rev-vdW-DF2": -1.85}}, "formation_energy_when_neutral_eV": {"from fcc Pd and bcc Mo": {"HSE06": 4.07, "r²SCAN+rVV10": 3.97, "rev-vdW-DF2": 3.87}, "on the two limits": "They are lower bounds, since a guest's own compounds with the host's elements may form first, which can raise them by several eV.", "Mo-rich, with Pd from fcc Pd": {"HSE06": 4.07, "r²SCAN+rVV10": 3.97, "rev-vdW-DF2": 3.87}, "Se-rich, with Pd from fcc Pd": {"HSE06": 1.76, "r²SCAN+rVV10": 1.93, "rev-vdW-DF2": 2.02}}, "charge_with_the_Fermi_level_at_mid_gap": {"HSE06": "0", "screened hybrid": "0", "r²SCAN+rVV10": "0", "rev-vdW-DF2": "0"}, "charges_stable_within_the_gap": {"HSE06": [1, 0, -1], "screened hybrid": [1, 0, -1, -2]}, "charge_transition_levels": [{"transition": "(+1/0)", "from_the_vacuum_eV": {"HSE06": -5.27, "screened hybrid": -5.31, "r²SCAN+rVV10": -5.36, "rev-vdW-DF2": -5.43, "r²SCAN+rVV10 with spin–orbit coupling": -5.36}, "above_the_valence_band_eV": {"HSE06": 0.45, "screened hybrid": 0.67, "r²SCAN+rVV10": 0.22, "rev-vdW-DF2": 0.11, "r²SCAN+rVV10 with spin–orbit coupling": 0.12}, "below_the_conduction_band_eV": {"HSE06": 1.53, "screened hybrid": 1.76, "r²SCAN+rVV10": 1.35, "rev-vdW-DF2": 1.39, "r²SCAN+rVV10 with spin–orbit coupling": 1.34}}, {"transition": "(0/-1)", "from_the_vacuum_eV": {"HSE06": -4.39, "screened hybrid": -4.37, "r²SCAN+rVV10": -4.41, "rev-vdW-DF2": -4.47, "r²SCAN+rVV10 with spin–orbit coupling": -4.41}, "above_the_valence_band_eV": {"HSE06": 1.34, "screened hybrid": 1.62, "r²SCAN+rVV10": 1.17, "rev-vdW-DF2": 1.06, "r²SCAN+rVV10 with spin–orbit coupling": 1.08}, "below_the_conduction_band_eV": {"HSE06": 0.64, "screened hybrid": 0.82, "r²SCAN+rVV10": 0.4, "rev-vdW-DF2": 0.43, "r²SCAN+rVV10 with spin–orbit coupling": 0.39}}, {"transition": "(-1/-2)", "from_the_vacuum_eV": {"HSE06": -3.58, "screened hybrid": -3.55, "r²SCAN+rVV10": -3.56, "rev-vdW-DF2": -3.63, "r²SCAN+rVV10 with spin–orbit coupling": -3.55}, "above_the_valence_band_eV": {"HSE06": 2.14, "screened hybrid": 2.43, "r²SCAN+rVV10": 2.02, "rev-vdW-DF2": 1.9, "r²SCAN+rVV10 with spin–orbit coupling": 1.93}, "below_the_conduction_band_eV": {"HSE06": -0.16, "screened hybrid": 0.0, "r²SCAN+rVV10": -0.45, "rev-vdW-DF2": -0.41, "r²SCAN+rVV10 with spin–orbit coupling": -0.46}, "notes_on_the_results": {"caution": ["In HSE06 and the screened hybrid the perfect sheet's own level for trapped electrons is deeper than this one or within 0.2 eV of it, so in this step the defect holds them little better, if at all."]}}], "agreement_of_the_methods": "HSE06, r²SCAN+rVV10 and rev-vdW-DF2 agree on the sign of the formation energy from the elements, and span 0.20 eV, or 5% of the largest. HSE06, screened hybrid, r²SCAN+rVV10 and rev-vdW-DF2 agree on its charge at mid-gap. From the vacuum, the 4 functionals' (+1/0) levels span 0.16 eV, or 8% of HSE06's gap. From the vacuum, the 4 functionals' (0/-1) levels span 0.10 eV, or 5% of HSE06's gap. From the vacuum, the 4 functionals' (-1/-2) levels span 0.08 eV, or 4% of HSE06's gap.", "states": [{"charge": 1, "method": "HSE06", "net_spin_μB": 3, "structure": "One Pd lies 0.45 Å sideways from a site of Mo, with 6 Se at 2.45 (×4) and 2.83 (×2) Å and 4 Mo at 2.96 (×2) and 3.42 (×2) Å.", "largest_moments_μB": ["Mo 0.45", "Mo 0.45", "Se 0.42", "Se 0.42", "Mo 0.41", "Mo 0.41", "Pd 0.21"], "Bader_charges_e": ["Pd +0.08"], "one_electron_levels_in_the_gap_eV": {"HSE06": ["0.08 (×2): up, filled, 66% on Mo, 31% on Se", "1.22: up, empty, 56% on Mo, 33% on Se, 11% on Pd", "1.70: up, empty, 63% on Se, 26% on Pd, 11% on Mo", "1.75: up, empty, 75% on Mo, 24% on Se", "1.20 (×2): down, empty, 56% on Se, 36% on Mo, 8% on Pd", "1.36: down, empty, 53% on Mo, 35% on Se, 12% on Pd", "1.44: down, empty, 61% on Mo, 34% on Se", "1.85: down, empty, 63% on Se, 25% on Pd, 12% on Mo"], "r²SCAN+rVV10 with spin–orbit coupling": ["0.04: filled", "0.11: filled", "0.64: empty", "0.69: empty", "0.73: empty", "0.84: empty", "0.90: empty", "1.08: empty", "1.22: empty", "1.29: empty"]}, "charge_correction_eV": 0.71, "nearest_atoms": ["Pd 0.00 0.00 0.00", "Se -0.42 1.77 1.64", "Se -0.42 1.77 -1.64", "Se 1.32 -1.25 1.64", "Se 1.32 -1.25 -1.64", "Se -2.02 -1.17 1.60", "Se -2.02 -1.17 -1.60", "Mo 1.24 2.69 0.00", "Mo 2.95 -0.28 0.00", "Mo -2.05 -3.13 0.00", "Mo -3.74 -0.21 0.00", "Mo 1.30 -3.17 0.00", "Mo -2.09 2.71 0.00", "Se 2.88 1.66 1.64", "Se 2.88 1.66 -1.63"], "next_states_found": [{"higher_by_eV": {"HSE06": 0.06}, "net_spin_μB": 1, "structure": "One Pd lies 0.47 Å sideways from a site of Mo, with 6 Se at 2.45 (×4) and 2.83 (×2) Å and 4 Mo at 2.96 (×2) and 3.43 (×2) Å. Its moments are opposed (a broken-symmetry state), so this isn't a true gap between multiplets."}, {"higher_by_eV": {"HSE06": 0.11}, "net_spin_μB": 1, "structure": "One Pd lies 0.22 Å along the normal and 0.51 Å sideways from a site of Mo, with 5 Se at 2.42, 2.45 (×2), 2.47 and 2.65 Å and 3 Mo at 2.91, 2.98 and 3.25 Å. From it, that site's other neighbours are 1 Se at 3.39 Å."}]}, {"charge": 0, "method": "HSE06", "net_spin_μB": 0, "structure": "One Pd lies 0.22 Å along the normal and 0.57 Å sideways from a site of Mo, with 5 Se at 2.42 (×2), 2.44 (×2) and 2.65 Å and 4 Mo at 2.89 (×2) and 3.45 (×2) Å. From it, that site's other neighbours are 1 Se at 3.40 Å.", "largest_moments_μB": ["Mo 0.47", "Mo -0.47", "Mo -0.39", "Mo 0.39", "Mo -0.06", "Mo 0.06", "Mo -0.06"], "Bader_charges_e": ["Pd +0.10"], "one_electron_levels_in_the_gap_eV": {"HSE06": ["0.30: up, filled, 60% on Mo, 35% on Se, 5% on Pd", "0.39: up, filled, 80% on Se, 15% on Mo, 5% on Pd", "1.40: up, empty, 58% on Mo, 36% on Se, 6% on Pd", "1.49: up, empty, 57% on Mo, 33% on Se, 10% on Pd", "1.96: up, empty, 64% on Mo, 30% on Se, 7% on Pd", "0.30: down, filled, 60% on Mo, 35% on Se, 5% on Pd", "0.39: down, filled, 80% on Se, 15% on Mo, 5% on Pd", "1.40: down, empty, 58% on Mo, 36% on Se, 6% on Pd", "1.49: down, empty, 57% on Mo, 33% on Se, 10% on Pd", "1.96: down, empty, 63% on Mo, 30% on Se, 7% on Pd"], "r²SCAN+rVV10 with spin–orbit coupling": ["0.27 (×2): filled", "0.31 (×2): filled", "0.90 (×2): empty", "0.98 (×2): empty", "1.40 (×2): empty"]}, "nearest_atoms": ["Pd 0.00 0.00 0.24", "Se -2.05 -1.19 1.43", "Se -0.52 1.80 1.78", "Se 1.30 -1.35 1.78", "Se 1.15 -1.26 -1.51", "Se -0.51 1.62 -1.51", "Se -2.32 -1.34 -1.86", "Mo 1.13 2.65 0.10", "Mo 2.86 -0.34 0.10", "Mo -3.83 -0.31 -0.11", "Mo -2.18 -3.17 -0.11", "Mo -2.19 2.65 0.04", "Mo 1.20 -3.23 0.04", "Se 2.80 1.62 1.71", "Se 2.76 1.59 -1.54"], "next_states_found": [{"higher_by_eV": {"HSE06": 0.01}, "net_spin_μB": 2, "structure": "One Pd lies 0.22 Å along the normal and 0.56 Å sideways from a site of Mo, with 5 Se at 2.42 (×2), 2.44 (×2) and 2.66 Å and 4 Mo at 2.90 (×2) and 3.45 (×2) Å. From it, that site's other neighbours are 1 Se at 3.40 Å."}, {"higher_by_eV": {"HSE06": 0.11}, "net_spin_μB": 2, "structure": "One Pd lies 0.52 Å sideways from a site of Mo, with 6 Se at 2.44 (×4) and 2.84 (×2) Å and 3 Mo at 2.91, 2.93 and 3.39 Å. Its moments are opposed (a broken-symmetry state), so this isn't a true gap between multiplets."}]}, {"charge": -1, "method": "HSE06", "net_spin_μB": 1, "structure": "One Pd lies 0.22 Å along the normal and 0.61 Å sideways from a site of Mo, with 5 Se at 2.42 (×4) and 2.66 Å and 3 Mo at 2.86, 2.88 and 3.44 Å. From it, that site's other neighbours are 1 Se at 3.42 Å.", "largest_moments_μB": ["Mo 0.57", "Mo 0.56", "Mo -0.54", "Mo 0.19", "Se 0.10", "Mo -0.09", "Mo -0.05"], "Bader_charges_e": ["Pd +0.10"], "one_electron_levels_in_the_gap_eV": {"HSE06": ["0.42 (×2): up, filled, 57% on Se, 38% on Mo", "0.58: up, filled, 57% on Mo, 38% on Se, 5% on Pd", "1.58: up, empty, 52% on Mo, 37% on Se, 12% on Pd", "0.54: down, filled, 76% on Se, 18% on Mo, 5% on Pd", "0.64: down, filled, 61% on Mo, 36% on Se", "1.50: down, empty, 61% on Mo, 32% on Se, 8% on Pd", "1.70: down, empty, 50% on Mo, 41% on Se, 9% on Pd"], "r²SCAN+rVV10 with spin–orbit coupling": ["0.35: filled", "0.46 (×2): filled", "0.58: filled", "0.65: filled", "0.99: empty", "1.10: empty", "1.20: empty"]}, "charge_correction_eV": 0.73, "nearest_atoms": ["Pd 0.00 0.00 0.25", "Se -2.10 -1.15 1.42", "Se -0.58 1.60 -1.47", "Se 1.28 -1.36 1.79", "Se -0.59 1.79 1.77", "Se 1.12 -1.25 -1.50", "Se -2.35 -1.31 -1.84", "Mo 2.83 -0.35 0.10", "Mo 1.08 2.66 0.10", "Mo -2.22 -3.14 -0.12", "Mo -3.91 -0.30 -0.11", "Mo 1.17 -3.22 0.04", "Mo -2.26 2.69 0.04", "Se 2.75 1.62 1.72", "Se 2.71 1.60 -1.53"], "next_states_found": [{"higher_by_eV": {"HSE06": 0.14}, "net_spin_μB": 3, "structure": "One Pd lies 0.17 Å along the normal and 0.60 Å sideways from a site of Mo, with 5 Se at 2.42 (×4) and 2.79 Å and 4 Mo at 2.88 (×2) and 3.44 (×2) Å. From it, that site's other neighbours are 1 Se at 3.38 Å."}]}, {"charge": -2, "method": "HSE06", "net_spin_μB": 0, "structure": "One Pd lies 0.23 Å along the normal and 0.63 Å sideways from a site of Mo, with 5 Se at 2.42 (×4) and 2.63 Å and 4 Mo at 2.86 (×2) and 3.50 (×2) Å. From it, that site's other neighbours are 1 Se at 3.45 Å.", "largest_moments_μB": ["Mo 0.63", "Mo 0.62", "Mo -0.58", "Mo -0.58", "Mo -0.14", "Mo -0.14", "Se 0.13"], "Bader_charges_e": ["Pd +0.10"], "one_electron_levels_in_the_gap_eV": {"HSE06": ["0.56: up, filled, 51% on Se, 47% on Mo", "0.67 (×2): up, filled, 52% on Se, 43% on Mo, 5% on Pd", "1.80: up, empty, 53% on Mo, 36% on Se, 12% on Pd", "0.52: down, filled, 65% on Mo, 32% on Se", "0.66: down, filled, 74% on Se, 21% on Mo, 5% on Pd", "0.93: down, filled, 55% on Mo, 39% on Se, 6% on Pd", "1.80: down, empty, 48% on Mo, 43% on Se, 9% on Pd"], "r²SCAN+rVV10 with spin–orbit coupling": ["0.62 (×2): filled", "0.66 (×2): filled", "0.89 (×2): filled", "1.28 (×2): empty"]}, "charge_correction_eV": 2.93, "nearest_atoms": ["Pd 0.00 0.00 -0.27", "Se -2.06 -1.19 -1.37", "Se 1.08 -1.29 1.47", "Se -0.58 1.58 1.48", "Se 1.25 -1.40 -1.79", "Se -0.58 1.78 -1.79", "Se -2.36 -1.36 1.86", "Mo 1.09 2.64 -0.11", "Mo 2.83 -0.38 -0.11", "Mo -3.92 -0.36 0.11", "Mo -2.27 -3.21 0.11", "Mo -2.25 2.67 -0.05", "Mo 1.19 -3.29 -0.05", "Se 2.75 1.58 -1.72", "Se 2.70 1.56 1.53"], "next_states_found": [{"higher_by_eV": {"HSE06": 0.08}, "net_spin_μB": 2, "structure": "One Pd lies 0.21 Å along the normal and 0.63 Å sideways from a site of Mo, with 5 Se at 2.42 (×4) and 2.69 Å and 3 Mo at 2.87 (×2) and 3.49 Å. From it, that site's other neighbours are 1 Se at 3.45 Å. Its moments are opposed (a broken-symmetry state), so this isn't a true gap between multiplets."}]}], "lowest_neutral_shapes_of_the_search": [{"method": "r²SCAN+rVV10, roughly, in the small cell", "above_the_lowest_eV": 0.0, "net_spin_μB": 2, "structure": "One Pd lies 0.24 Å along the normal and 0.54 Å sideways from a site of Mo, with 5 Se at 2.43 (×2), 2.46 (×2) and 2.63 Å and 4 Mo at 2.91 (×2) and 3.46 (×2) Å. From it, that site's other neighbours are 1 Se at 3.39 Å."}, {"method": "r²SCAN+rVV10, roughly, in the small cell", "above_the_lowest_eV": 0.18, "net_spin_μB": 2, "structure": "One Pd lies 0.51 Å sideways from a site of Mo, with 6 Se at 2.46 (×4), 2.83 and 2.86 Å and 3 Mo at 2.92, 2.95 and 3.40 Å."}, {"method": "r²SCAN+rVV10, roughly, in the small cell", "above_the_lowest_eV": 0.5, "net_spin_μB": 0, "structure": "One Pd lies 0.32 Å sideways from a site of Mo, with 6 Se at 2.47 (×4) and 2.57 (×2) Å and 4 Mo at 3.08 (×2) and 3.48 (×2) Å."}], "run_times": ["r²SCAN+rVV10 single point in our DFT code (48 atoms): 16 s on 4 vCPUs (AMD EPYC).", "r²SCAN+rVV10 rough relaxations of the search, up to eight in turn, in our DFT code, 23 runs (48 atoms): 85 to 2,018 s each on 4 vCPUs (AMD EPYC, Intel Xeon).", "relaxations with a learned potential, and not DFT (48 atoms): 5 s on one shared H100.", "relaxations with the learned potential PET-MAD, and not DFT (48 atoms): 121 s on 16 vCPUs (AMD EPYC).", "r²SCAN+rVV10 single point in our DFT code, 7 runs (108 atoms): 37 to 168 s each on 16 vCPUs (AMD EPYC, Intel Xeon).", "r²SCAN+rVV10 relaxation in our DFT code, 15 runs (108 atoms): 51 to 239 s each on 16 vCPUs (AMD EPYC, Intel Xeon).", "HSE06 single point in our DFT code (108 atoms): 18 s on one H200.", "HSE06 relaxation in our DFT code, 20 runs (108 atoms): 11 to 35 s each on one H200.", "HSE06 search for a lower electronic state in our DFT code, 5 runs (108 atoms): 39 to 53 s each on one H200.", "r²SCAN+rVV10 search for a lower electronic state in our DFT code, 8 runs (108 atoms): 260 to 1,323 s each on 16 vCPUs (AMD EPYC).", "screened hybrid single point in our DFT code (108 atoms): 23 s on one H200.", "screened hybrid single point with a search for a lower electronic state in our DFT code, 4 runs (108 atoms): 98 to 130 s each on one H200.", "rev-vdW-DF2 single point in our DFT code (108 atoms): 30 s on 16 vCPUs (AMD EPYC).", "rev-vdW-DF2 relaxation with a search for a lower electronic state in our DFT code, 5 runs (108 atoms): 160 to 325 s each on 16 vCPUs (AMD EPYC, Intel Xeon).", "r²SCAN+rVV10 spin–orbit single point in our DFT code (108 atoms): 14 s on one H200.", "r²SCAN+rVV10 spin–orbit single point with a search for a lower electronic state in our DFT code, 3 runs (108 atoms): 39 to 48 s each on one H200.", "r²SCAN+rVV10 spin–orbit single point with a search for a lower electronic state in our DFT code (108 atoms): 54 s on one H100.", "screened hybrid single point with a search for a lower electronic state in our DFT code, in which at least one calculation stopped for want of memory (108 atoms): 6,305 s on 16 vCPUs (AMD EPYC 9755).", "screened hybrid single point with a search for a lower electronic state in our DFT code (108 atoms): 2,480 s on 60 vCPUs (Intel Xeon).", "r²SCAN+rVV10 spin–orbit single point with a search for a lower electronic state in our DFT code (108 atoms): 430 s on 32 vCPUs (Intel Xeon)."]}